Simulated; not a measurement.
{"formula": "BaCrO4", "space_group": "Pnma", "property": "the gap and the moments in a hybrid functional", "method": {"name": "a hybrid functional, starting from the crystal as relaxed in r²SCAN", "program": "dft", "settings": {"hybrid": "PBE0"}, "run_in": "PBE0", "as_run": ["The DFT code calculated the crystal as relaxed in r²SCAN, with no atom moved, in PBE0, which has 25% exact exchange at every range, with the rest of exchange and correlation from PBE."], "in_general": "Bands and any moments are made self-consistent in the hybrid from the ground state's magnetic order, with atoms held and without spin–orbit coupling. The less a crystal screens, the more exact exchange it needs. In our tests against 125 nonmagnetic solids' measured gaps, HSE06 was mostly nearer where PBE0 gave under 5 eV, which averaged 0.5 too wide. PBE0 was nearer above. Beyond 6.5 eV both fell short. The DFT code gives the levels and the moments, and our own scripts find the band edges among them."}, "notes": ["The DFT code calculated the crystal as relaxed in r²SCAN, with no atom moved, in PBE0, which has 25% exact exchange at every range, with the rest of exchange and correlation from PBE."], "values": {"band_gap_by_PBE0_in_eV": 5.16}, "structure": {"cell": {"a": 9.102, "b": 5.534, "c": 7.337}, "sites": [["Ba", "4c", 0.1836, 0.25, 0.1556], ["Cr", "4c", 0.058, 0.25, 0.6939], ["O", "4c", 0.1822, 0.25, 0.5334], ["O", "4c", 0.3907, 0.25, 0.8856], ["O", "8d", 0.0816, 0.0091, 0.8222]], "relaxed_in": "r²SCAN", "starting_structure": "a calculated one from the Materials Project"}, "notes_on_the_results": {"notes": ["Band gap (PBE0): 5.16 eV, indirect, from the zone-boundary point k = (0.5, 0, 0.5) to Γ. The least direct gap is 5.18 eV, at Γ. r²SCAN's own gap is 3.24 eV, and its least direct gap is 3.26 eV. Here k is in the reciprocal axes of the conventional cell."]}, "run_times": {"this_calculation": ["PBE0 single point with band energies (24 atoms, 18 k-points, bands at 6 k-points): 3.0 min on 16 vCPUs (Intel Xeon)."]}}